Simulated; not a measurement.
{"formula": "Sr6ZrO8", "space_group": "Fm-3m", "property": "elastic stiffness", "method": {"name": "r²SCAN, from the stresses under strains of about 1% with the atoms relaxed, at 0 K", "program": "dft", "known_error": "In our tests of r²SCAN on semiconductors and insulators without moments, the bulk modulus was typically 6% from the measured one (167 crystals), and the shear modulus 4%, mostly too high (57)."}, "notes": ["The constants are the independent ones, in Voigt's notation.", "The first three moduli are a polycrystal's, as Hill's means of Reuss's and Voigt's bounds, and they give the sound speeds and the Debye temperature. The hydrostatic bulk modulus is a single crystal's, in the limit of zero pressure. The minimum conductivity is Cahill's estimate of what vibrations alone would carry in the same solid fully disordered, at high temperature, and isn't the crystal's.", "An elastically stable crystal can still have unstable vibrations.", "The remaining notes are on the crystal's structure and ground state.", "The gap in r²SCAN is typically 20 to 30% too narrow, by our tests."], "structure": {"cell": {"a": 10.145}, "sites": [["Sr", "24d", 0, 0.25, 0.25], ["Zr", "4a", 0, 0, 0], ["O", "8c", 0.25, 0.25, 0.25], ["O", "24e", 0.211, 0, 0]], "relaxed_in": "r²SCAN", "starting_structure": "a calculated one from the Alexandria database"}, "values": {"bulk_modulus_GPa": 93.0, "shear_modulus_GPa": 58.6, "young_modulus_GPa": 145, "poisson_ratio": 0.24, "elastically_stable": true, "elastic_constants_GPa": {"C11": 175, "C12": 52.0, "C44": 56.7}, "density_g_per_cm3": 4.74, "hydrostatic_bulk_modulus_GPa": 93.0, "bulk_modulus_bounds_GPa": [93.0, 93.0], "shear_modulus_bounds_GPa": [58.5, 58.6], "universal_anisotropy_index": 0.01, "bulk_over_shear_modulus": 1.59, "young_moduli_along_x_y_z_GPa": [151, 151, 151], "linear_compressibilities_along_x_y_z_per_TPa": [3.59, 3.59, 3.59], "longitudinal_sound_speed_km_per_s": 6.01, "transverse_sound_speed_km_per_s": 3.52, "mean_sound_speed_km_per_s": 3.9, "debye_temperature_K": 448, "minimum_lattice_thermal_conductivity_W_per_m_K": 1.1}, "ground_state": {"method": "r²SCAN", "program": "dft", "energy_above_hull_meV_per_atom": 19, "magnetic_order": "none"}, "run_times": {"this_property": ["r²SCAN relaxation in a fixed cell for the elastic constants, 2 runs (15 atoms, 4×4×4 k-mesh, 4 steps): 9 to 11 s each on 16 vCPUs (AMD EPYC).", "r²SCAN relaxation in a fixed cell for the elastic constants (15 atoms, 4×4×4 k-mesh, 1 step): 5 s on 4 vCPUs (AMD EPYC).", "Together these used 5.7 vCPU-minutes."]}}